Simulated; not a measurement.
{"formula": "LaCuSnS3", "space_group": "P2_1/m", "property": "band gap", "method": {"name": "HSE06, without phonons or spin–orbit coupling, but for the values that name the coupling", "program": "dft", "known_error": "In our tests on 80 compounds of Cu or Ag, HSE06 missed the measured gap by 0.35 eV on average, and was usually too narrow."}, "notes": ["The change that spin–orbit coupling makes to the gap is from HSE06 made self-consistent with it.", "Coordinates of k are in the reciprocal axes of the conventional cell."], "structure": {"cell": {"a": 8.588, "b": 3.905, "c": 8.591, "beta": 94}, "sites": [["La", "2e", 0.2141, 0.25, 0.1444], ["Cu", "2e", 0.5792, 0.25, 0.0881], ["Sn", "2e", 0.1758, 0.25, 0.6376], ["S", "2e", 0.533, 0.25, 0.8117], ["S", "2e", 0.8541, 0.25, 0.1165], ["S", "2e", 0.8744, 0.25, 0.6199]], "relaxed_in": "r²SCAN", "starting_structure": "a calculated one from the Alexandria database"}, "values": {"band_gap_eV": 1.88, "gap_type": "direct", "valence_top_at": "Γ", "conduction_bottom_at": "Γ", "least_direct_gap_eV": 1.88, "band_gap_with_spin_orbit_eV": 1.88, "least_direct_gap_with_spin_orbit_eV": 1.88}, "ground_state": {"method": "r²SCAN", "program": "dft", "energy_above_hull_meV_per_atom": 76, "band_gap_eV": 1.27, "band_gap_with_spin_orbit_eV": 1.26, "magnetic_order": "none"}, "notes_on_the_results": {"notes": ["The conduction bands are as low at a point near k = (0.2, 0, −0.11), to within 0.01 eV."]}, "run_times": {"this_property": ["HSE06 single point with band energies, 2 runs (12 atoms): 13 s (18 k-points, bands at 1 k-point) and 42 s (72 k-points, bands at 3 k-points) on 16 vCPUs (AMD EPYC).", "HSE06+SOC single point with band energies (12 atoms, 18 k-points, bands at 1 k-point): 88 s on 16 vCPUs (AMD EPYC).", "Together these used 38 vCPU-minutes."]}}